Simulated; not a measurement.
{"title": "Sn in place of Ga, by its depth in GaAs(001)-c(4×4)β", "sort": "surface segregation", "process": "epitaxy on GaAs from the vapour, or its doping, pretreatment or contamination", "equation": "Sn (deep) + Ga (shallow) → Sn (shallow) + Ga (deep)", "surface": "GaAs(001)-c(4×4)β: blocks of three As dimers on a whole layer of As. It is clean.", "series": [{"series": "surface segregation, as the dopant changes (its sublattice: cation sites; crystal: GaAs; face: (001)-c(4×4)β; cover: none)", "what_changes": "the dopant", "here": "Sn"}, {"series": "surface segregation, as the face changes (dopant: Sn; its sublattice: cation sites; crystal: GaAs; cover: none)", "what_changes": "the face", "here": "(001)-c(4×4)β"}], "method": {"slab": "The slab has 14 atomic layers, and was built at the bulk's r²SCAN+rVV10 lattice constants. Its lowest two layers are held, as is the underside's ending of H on three dangling bonds in four. The top's reconstruction and cover were chosen, and weren't tested against others. The dopant was relaxed from the lattice's sites, and from those with four neighbours in the lattice also with one bond stretched. No other form, such as an interstitial, was searched for. For this record DFT relaxed all but the 28 held atoms of the slab's 122 (Ga₄₇SnAs₆₂H₁₂), in a periodic cell of 11.30 by 11.30 Å at 90° (1.28 nm²) that is 32.5 Å high.", "dft": "Plane-wave PAW DFT in our DFT code, with a cutoff of 510 eV (around which the plane waves fade out), a 2×2 mesh of k-points shifted from Γ by 0.5 and 0.5 of a step, Gaussian smearing of 0.02 eV and a dipole correction. Structures were converged on r²SCAN+rVV10's own forces, to 0.03 eV/Å unless a doubt says otherwise, by our optimiser, in which a learned potential only chooses the next point. Each energy is then a single point with a search for lower electronic states, magnetic ones included. The values in HSE06-D3(BJ), rev-vdW-DF2 and RPBE are such single points on r²SCAN+rVV10's structures, and not those methods' own minima or saddles. RPBE has no dispersion term, so can put a state that dispersion binds, as it does a large adsorbed molecule, far too high.", "search": "Each slab was relaxed by DFT from the built lattice, with no search for rebuilt forms, so a lower form may exist.", "warnings": "The optimiser's points go through the program's interface for dynamics, which can warn of a trajectory's energy whenever the search jumps to an unrelated structure. A real change of electronic state at a given structure shows against its single point, and is then listed as a doubt."}, "known_errors": ["This sort of step missed our check against measurements. Against 6 measured segregation enthalpies on Si(001) and Ge(001), r²SCAN+rVV10 was off by 0.29 eV on average (53% of their mean size), and too low in 4. On the same structures the error was 0.30 eV (53%) in HSE06-D3(BJ), 0.26 eV (47%) in rev-vdW-DF2, 0.28 eV (51%) in RPBE. Of 9 differences over 0.3 eV between those cases, r²SCAN+rVV10 had the right sign in 8, and was off by 0.39 eV (72%) on average. The references are all one laboratory's, from growth that may not have reached equilibrium, and no compound was checked.", "On our structures, mostly of non-metals, VASP's single points repeated 133 of r²SCAN+rVV10's barriers to 0.008 eV on average (1% of their mean size), and 159 reaction energies to 0.012 eV (1%). A finer k-mesh moved such values by under 0.01 eV on average (under 1%), and by 0.17 eV at most.", "Segregation energies can depend more on the k-mesh than that average, where the dopant gives a carrier. A dopant can also give its carrier to the surface's own states, and its energy then needn't have levelled off by the deep reference's layer.", "Energies are electronic ones, extrapolated to no smearing, with no zero-point, thermal or entropy terms and no spin–orbit coupling. They hold for this slab and coverage, and the slab's size wasn't varied for this case."], "values": [{"quantity": "segregation energy to the third atomic layer", "definition": "The neutral slab's energy with the Sn atom there, less that with it in the ninth atomic layer, so it's negative where the shallower site is favoured. There is one Sn atom to 128 Å² of the face, so neither state is the dilute bulk's. Where a layer has several such sites, the lowest counts.", "eV": {"r²SCAN+rVV10": -0.7, "HSE06-D3(BJ)": -0.77, "rev-vdW-DF2": -0.56, "RPBE": -0.57}, "agreement": "The slab's 3 methods with dispersion agree on the sign, and span 0.21 eV, or 30% of r²SCAN+rVV10's value. RPBE, without dispersion, has the same sign as r²SCAN+rVV10."}, {"quantity": "segregation energy to the fifth atomic layer", "definition": "As for the value before, at this site.", "eV": {"r²SCAN+rVV10": -0.32, "HSE06-D3(BJ)": -0.37, "rev-vdW-DF2": -0.24, "RPBE": -0.25}, "agreement": "The slab's 3 methods with dispersion agree on the sign, and span 0.13 eV, or 41% of r²SCAN+rVV10's value. RPBE, without dispersion, has the same sign as r²SCAN+rVV10."}, {"quantity": "segregation energy to the seventh atomic layer", "definition": "As for the value before, at this site.", "eV": {"r²SCAN+rVV10": -0.14, "HSE06-D3(BJ)": -0.18, "rev-vdW-DF2": -0.08, "RPBE": -0.08}, "agreement": "The slab's 3 methods with dispersion agree on the sign, and span 0.10 eV, or 71% of r²SCAN+rVV10's value. RPBE, without dispersion, has the same sign as r²SCAN+rVV10."}], "notes": ["HSE06-D3(BJ)'s values are less sure, since the program warned of the state “Sn in the ninth atomic layer” (gap may close).", "In HSE06-D3(BJ) the total moment of 3 of the states doesn't fit the number of electrons, since levels are partly filled over the k-points. A state with a gap may lie lower in that method."], "states": {"about": "All of these are r²SCAN+rVV10's, unless a key names another method. An atom's number is its place in the cell, and a bonded neighbour is any atom within about 1.3 times the sum of the covalent radii, which at a saddle can be a mere contact. Bader's charges are left out where their basins were doubtful, and on a slab with covalent bonds between like atoms, where their signs can mislead. Löwdin's are on another scale, and are too positive by the electrons that their orbitals miss, as their mean shows. Atoms' moments are Hirshfeld's. A slab's gap and edges are those of the whole thin slab at its k-points, surface states and underside included, so they aren't the material's own. Those points omit Γ, so they can overstate even the slab's gap, and serve only to compare states. The dipole is the whole cell's, and is positive where its positive end is on top.", "each": [{"state": "Sn in the third atomic layer", "formula": "Ga₄₇SnAs₆₂H₁₂", "forms_relaxed_by_dft": 6, "bonded_neighbours_Å": {"Sn15": "As23 2.59, As13 2.60, As7 2.60, As29 2.63"}, "loewdin_charges_e": {"Sn15": 0.49, "mean of all atoms": 0.03}, "gap_eV": {"r²SCAN+rVV10": 0.0, "HSE06-D3(BJ)": 0.0}, "dipole_e_Å": -0.5, "positions_Å": "As7 4.07 1.44 24.28; As13 1.27 -1.36 24.28; Sn15 2.70 0.01 22.60; As23 1.27 1.44 20.98; As29 4.17 -1.46 20.99"}, {"state": "Sn in the fifth atomic layer", "formula": "Ga₄₇SnAs₆₂H₁₂", "forms_relaxed_by_dft": 6, "bonded_neighbours_Å": {"Sn33": "As23 2.57, As41 2.60, As39 2.61, As25 2.61"}, "loewdin_charges_e": {"Sn33": 0.49, "mean of all atoms": 0.03}, "gap_eV": {"r²SCAN+rVV10": 0.0, "HSE06-D3(BJ)": 0.0}, "dipole_e_Å": -0.69, "positions_Å": "As23 1.28 1.27 21.18; As25 4.26 4.26 21.37; Sn33 2.80 2.79 19.77; As39 4.28 1.31 18.22; As41 1.31 4.27 18.23"}, {"state": "Sn in the seventh atomic layer", "formula": "Ga₄₇SnAs₆₂H₁₂", "forms_relaxed_by_dft": 6, "bonded_neighbours_Å": {"Sn47": "As45 2.59, As39 2.60, As55 2.60, As61 2.61"}, "loewdin_charges_e": {"Sn47": 0.49, "mean of all atoms": 0.03}, "gap_eV": {"r²SCAN+rVV10": 0.0, "HSE06-D3(BJ)": 0.0}, "dipole_e_Å": -0.9, "positions_Å": "As39 4.28 1.48 18.41; As45 1.24 -1.57 18.41; Sn47 2.76 -0.05 16.97; As55 1.28 1.44 15.43; As61 4.26 -1.54 15.44"}, {"state": "Sn in the ninth atomic layer", "formula": "Ga₄₇SnAs₆₂H₁₂", "forms_relaxed_by_dft": 6, "bonded_neighbours_Å": {"Sn66": "As56 2.59, As74 2.60, As58 2.60, As72 2.61"}, "loewdin_charges_e": {"Sn66": 0.47, "mean of all atoms": 0.03}, "moments_muB": {"cell": 0.92}, "gap_eV": {"r²SCAN+rVV10": 0.04, "HSE06-D3(BJ)": 0.09}, "dipole_e_Å": -0.87, "positions_Å": "As56 6.92 1.27 15.57; As58 9.92 4.28 15.63; Sn66 8.44 2.77 14.11; As72 9.92 1.29 12.56; As74 6.92 4.25 12.60"}]}, "run_times": ["r²SCAN+rVV10 relaxation in our DFT code, with the learned potential PET-MAD choosing the steps, 24 runs (122 atoms): 346 to 2,903 s each on 32 vCPUs (AMD EPYC, Intel Xeon).", "r²SCAN+rVV10 single point in our DFT code, with a search for lower electronic states, 24 runs (122 atoms): 192 to 690 s each on 32 vCPUs (AMD EPYC, AMD EPYC 9755, Intel Xeon).", "rev-vdW-DF2 single point in our DFT code, with a search for lower electronic states, 4 runs (122 atoms): 185 to 395 s each on 32 vCPUs (AMD EPYC, Intel Xeon).", "RPBE single point in our DFT code, with a search for lower electronic states, 4 runs (122 atoms): 155 to 377 s each on 32 vCPUs (AMD EPYC, Intel Xeon).", "HSE06-D3(BJ) single point in our DFT code, with a search for lower electronic states, 4 runs (122 atoms): 39 to 44 s each on one H100."]}